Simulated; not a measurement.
{"formula": "Na3CePu2Te6", "space_group": "C2/m", "property": "a calculation that gave no result", "of": {"calculation": "relaxation and ground state"}, "method": {"name": "r²SCAN+rVV10", "program": "dft"}, "structure": {"left_out_as_possibly_compressed": true, "relaxed_in": null, "starting_structure": "a calculated one from the Alexandria database"}, "notes_on_the_results": {"notes": ["The electrons settled in another state when the bands were calculated."]}, "run_times": {"relaxation_and_ground_state": ["The learned potential PET-OMat, first guess at the structure, which DFT may not use (12 atoms): 12 s on 4 vCPUs (AMD EPYC).", "r²SCAN+rVV10 single point, 4 runs (12 atoms): from 2.5 min (36 k-points, light settings) to 6.4 min (3×3×3 k-mesh, spin-polarised) on 4 vCPUs (Intel Xeon), summing to 18 min.", "r²SCAN+rVV10 single point, 47 runs (spin-polarised): from 51 s (24 atoms, 18 k-points, light settings) to 61 min (24 atoms, 48 k-points) on 16 vCPUs, summing to 10 h.", "r²SCAN+rVV10 single point, 4 runs (24 atoms, spin-polarised): from 21 min to 95 min (both of those: 72 k-points) on 32 vCPUs (Intel Xeon), summing to 3.8 h.", "r²SCAN+rVV10 relaxation, with its SCF unconverged, 12 runs (spin-polarised): from 93 s (12 atoms, 96 k-points) to 37 min (24 atoms, 60 k-points) on 16 vCPUs, summing to 2.4 h.", "r²SCAN+rVV10 relaxation, with its SCF unconverged (24 atoms, 60 k-points, spin-polarised): 16 min on 32 vCPUs (AMD EPYC).", "r²SCAN+rVV10 relaxation, 4 runs (12 atoms, spin-polarised): from 9.4 min (96 k-points, 5 steps) to 33 min (60 k-points, 6 steps) on 16 vCPUs, summing to 66 min.", "r²SCAN+rVV10 relaxation, 10 runs (spin-polarised): from 16 min (12 atoms, 120 k-points, 2 steps) to 1.9 h (24 atoms, 60 k-points, 4 steps) on 32 vCPUs (Intel Xeon), summing to 9.1 h.", "r²SCAN+rVV10 single point, with its SCF unconverged (12 atoms, 36 k-points, spin-polarised, light settings): 14 min on 4 vCPUs (Intel Xeon).", "r²SCAN+rVV10 single point, with its SCF unconverged, 4 runs (24 atoms, spin-polarised): from 5.7 min (72 k-points) to 37 min (60 k-points) on 16 vCPUs, summing to 92 min.", "r²SCAN+rVV10 single point with band energies, with its SCF unconverged, 6 runs (24 atoms, 60 k-points, bands at 111 k-points, spin-polarised): 15 to 37 min each on 16 vCPUs (Intel Xeon), summing to 2.4 h.", "r²SCAN+rVV10 single point with band energies, 3 runs (24 atoms, 60 k-points, bands at 111 k-points, spin-polarised): 24 to 55 min each on 32 vCPUs (Intel Xeon), summing to 1.9 h.", "Together these used 769 vCPU-hours."]}}